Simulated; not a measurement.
{"formula": "La2Zr2O7", "space_group": "Cmc2_1", "property": "large polarons", "method": {"name": "r²SCAN, by Fröhlich's model and Feynman's solution of it, from the band masses, the Born charges and the vibrations at Γ", "program": "dft", "known_error": "In our tests on six simple semiconductors and halides, the electrons' coupling lay within 20% of the value that follows from measurements in five (listed by Devreese, arXiv:cond-mat/0004497) and was half of it in CuCl (whose measured phonon we took from memory), and holes, edges of d or f bands and compounds of Pb, Bi or Po weren't tested."}, "notes": ["Masses are in electron masses, at the polar phonons' energy from each band edge, and α is the Fröhlich coupling. The model leaves out short-range forces, which can trap a carrier whatever its α.", "Here k is in the reciprocal vectors of the cell that is given.", "The remaining notes are on the crystal's structure and ground state.", "The gap in r²SCAN is typically 20 to 30% too narrow, by our tests."], "structure": {"cell": {"a": 4.087, "b": 27.558, "c": 5.79}, "sites": [["La", "4a", 0, 0.0566, 0], ["La", "4a", 0, 0.2161, 0.4416], ["Zr", "4a", 0, 0.3423, 0.4534], ["Zr", "4a", 0, 0.4461, 0.9679], ["O", "4a", 0, 0.0415, 0.4389], ["O", "4a", 0, 0.1483, 0.9399], ["O", "4a", 0, 0.2849, 0.6849], ["O", "4a", 0, 0.2898, 0.195], ["O", "4a", 0, 0.3901, 0.7405], ["O", "4a", 0, 0.4114, 0.2746], ["O", "4a", 0, 0.4861, 0.6374]], "relaxed_in": "r²SCAN", "starting_structure": "a guess, made by putting other elements into another crystal's structure, and relaxing or resizing it with learned potentials"}, "values": {"electron_frohlich_coupling": 4.31, "electron_polaron_binding_meV": 274, "electron_polaron_mass_m_e": null, "hole_frohlich_coupling": null, "hole_polaron_binding_meV": null, "hole_polaron_mass_m_e": null, "mean_longitudinal_polar_phonon_meV": 61}, "ground_state": {"method": "r²SCAN", "program": "dft", "energy_above_hull_meV_per_atom": 70, "magnetic_order": "none"}, "notes_on_the_results": {"notes": ["ε∞ is 4.41 and ε₀ is 38.4, and 1/ε∞ − 1/ε₀, as a mean over directions, is 0.199. The longitudinal polar modes that screen most lie between 25 and 90 meV. One mean stands for them only roughly.", "Electrons, at Γ: the conductivity mass is 1.5, and α uses ⟨√m⟩² = 1.8. Summed over the polar modes, α is 4.31, and with a mean phonon of 60 meV the length √(ħ/2mω) is 6.0 Å. The polaron is bound by 274 meV, and its mass is 6.7. With the band's anisotropy, the coupling adds to the polaron's mass, to first order, as α = 6.04 would in a round band. By direction and band, the masses run from about 0.58 to 8.0 or more, so one mass stands for them only roughly. The polaron's mass counts as no value, since at so strong a coupling it rises steeply with any error in α, and the carrier may trap itself.", "Holes, at the zone-boundary point k = (0, 1, 0): the conductivity mass is 6.3, and α uses ⟨√m⟩² = 13. Summed over the polar modes, α is 11.03, and with a mean phonon of 63 meV the length √(ħ/2mω) is 2.2 Å. The polaron is bound by 987 meV, and its mass is 1800. With the band's anisotropy, the coupling adds to the polaron's mass, to first order, as α = 14.67 would in a round band. By direction and band, the masses run from about 0.79 to 110 or more, so one mass stands for them only roughly. The polaron's binding and mass are unsure, since so strongly coupled a carrier may well trap itself and hop, which a large polaron's model doesn't describe. Many carriers would lie further from the edge than the band was followed, so the conductivity mass and the polaron's mass are rough. None of these numbers for the holes counts as a value, since in some directions their band turns back short of the energy at which its mass is fitted, so that the fitted masses jump from one direction to the next.", "Each band within 0.12 eV of an edge is calculated out to 0.4 Å⁻¹ from it, and interpolated smoothly between the calculated directions. The conductivity mass is from the carriers' mean squared speed in those bands, by Boltzmann's weights. Their kT is set to two fifths of the phonons' energy, so that a parabolic band's current would be carried at that energy.", "For the coupling and the range of masses, a band is taken as a parabola in each direction, which understates α and the polaron's mass where it flattens further out. Where it doesn't reach the phonons' energy, the parabola is fitted where it comes nearest to that, and is rough. In the coupling, a split-off band counts by its Boltzmann factor at 300 K, or is left out if it's over 0.04 eV away and flat in some direction. A polaron's mass is the conductivity mass times the factor that Feynman's whole solution gives for the ellipsoid that best fits its band.", "The remaining notes are on the crystal's structure and ground state.", "The crystal lies 70 meV per atom above another structure of this formula, a measured one (COD 2002248) in space group Fd-3m."]}, "run_times": {"this_property": ["r²SCAN DFPT Γ-point phonons, permittivity and Born charges with their ground state (22 atoms, 40 k-points, further k-points of its own for the field's response): 94 s on 16 vCPUs (AMD EPYC).", "r²SCAN single point with band energies, 2 runs (22 atoms, 40 k-points, bands at 56 k-points): 16 s each on 16 vCPUs (AMD EPYC).", "Together these used 34 vCPU-minutes."]}}